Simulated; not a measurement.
{"material": "amorphous SiO₂/largely crystalline HfO₂ with an oxide layer of 75% Zr and 25% P", "family": "dipole layers between amorphous silica and largely crystalline hafnia", "design": {"dopant": "P", "codopant": "Zr", "share": 75}, "added_cations_1e14_per_cm2": {"P": 1.81, "Zr": 5.44}, "method": "Learned potentials made this structure. NEP89 quenched the two films, and PET-MAD relaxed them, and then, with every mass set to 25 u, melted the middle of the stack at 5000 K, held it at 3200 K for 4.5 ps, cooled it to 1400 K in 9 ps and then to 100 K, and relaxed it. r²SCAN at 500 eV (PAW, Γ point, dipole correction) then relaxed it for up to 12 steps, towards 0.12 eV/Å. Atoms tagged 0 stayed where the potentials put them, and those tagged 2 moved as one body. The undoped stacks' and crystalline oxides' values were calculated beforehand in the DFT code, with the same PAW files. A threshold shift is the vacuum step of a blank, which is the same stack with a layer of HfO₂, less this stack's. In trials with P alone, no chain of bonds joined the silica to the hafnia in 3 of 16 cells. The shift of such a cell is that of two separate faces with the oxide between them, and not of a bonded gate stack.", "check_against_measurements": "This method missed its check: for six elements, differences between mean shifts were 0.32 V off, where 0.25 was allowed and predicting no change gives 0.44. That supports a large change's direction, and not its size. The other quantities are unchecked. No measured shift was compared for P. No measured shift was compared for Zr.", "limits": "There is no silicon channel, gate metal or fixed charge, and the layer was put at the interface by hand. The potentials have no explicit long-range electrostatics. PET-MAD's energies favour large dipoles more than r²SCAN's do, so it probably exaggerates differences between layers. The slab's free faces can set its gap. The melt's height is fixed by an assumed volume for each oxide, which the added thickness mostly repeats.", "note": "This is one small glass. Its step scatters from glass to glass by 0.6 to 1.2 V, depending on the layer, so only the mean of many is a prediction. A state's shares are as the DFT code divides it among the atoms, and another division would give other shares.", "zero_of_the_shifts": "The blank only adds HfO₂ to HfO₂, which should shift nothing, yet its vacuum step lies 0.26 ± 0.05 V from that of the stack with no layer, for an unknown cause. So the zero of these shifts is unsure by about that much, and those from the blank were mostly more negative than the measured ones. This layer's mean shift is negative from the blank and positive from the stack with no layer, so the calculation doesn't show which way it moves a threshold.", "threshold_shift_of_all_cells_V": {"mean": -0.114, "standard_error": 0.075, "cells": 125, "mean_from_the_stack_with_no_layer": 0.138}, "r2SCAN": {"vacuum_step_hafnia_less_silica_eV": -1.923, "slab_gap_eV": 3.766, "highest_filled_state_shares": {"O": 0.96, "Si": 0.04, "Hf": 0.0, "Zr": 0.0, "P": 0.0}, "lowest_empty_state_shares": {"O": 0.34, "Si": 0.0, "Hf": 0.19, "Zr": 0.46, "P": 0.0}, "threshold_shift_V": 0.957, "largest_force_left_eV_per_angstrom": 0.116, "dopants": {"P": {"effective_coordination_number": 3.91, "oxygen_bond_angstrom": 1.535, "share_of_its_oxygens_on_Si": 0.12, "share_of_its_oxygens_on_Hf": 0.25}, "Zr": {"effective_coordination_number": 4.94, "oxygen_bond_angstrom": 2.062, "share_of_its_oxygens_on_Si": 0.38, "share_of_its_oxygens_on_Hf": 0.48}}, "Si_O_Si_bridges": 40, "oxygens_on_one_Si": 16, "O_O_bonds": 0}, "HSE06_on_that_structure": {"vacuum_step_hafnia_less_silica_eV": -2.068, "slab_gap_eV": 4.942}, "structure_from_the_learned_potentials": {"cell_angstrom": [10.5, 10.5, 29.0], "elements": "O Si Si Si O O O Si O O O O O O O Si O O Si Si O O Si O O Si O O Si O Si O Si O Si O O O Si O O O O O Si Si O O O Si O O O O Si O O Si O O O O O Si O Si O Si Si Si O O O O Hf O O O Hf Hf O Hf O Hf Hf O O Hf O O O O Hf O O O O Hf Hf O O O Hf O O Hf O O O O Hf O Hf Hf O O Hf Hf Hf O O O O O O O O O Hf O O Hf Hf Hf Hf O O O O Hf O O O O O O Zr O Zr Zr O O Zr Zr O O P O O O P Zr O O O O O O O", "tags": "0001010110010101001110110111000101111000000100001001010101111010110001011212121111122222121211121222222211212221121212112122121111212212112221111111111111111111111111111", "positions_angstrom": [[7.743, 0.365, 5.404], [9.655, 6.299, 8.022], [7.18, 1.645, 6.279], [10.173, 7.308, 10.895], [1.966, 5.513, 5.606], [2.307, 3.429, 9.425], [10.245, 7.582, 7.237], [2.021, 8.892, 10.092], [1.584, 1.509, 11.028], [6.762, 8.245, 5.209], [7.498, 1.3, 7.857], [8.517, 10.225, 12.457], [8.402, 5.485, 7.372], [6.462, 1.198, 11.609], [0.429, 5.288, 7.944], [8.617, 9.927, 14.052], [3.124, 0.401, 6.63], [3.268, 7.054, 7.368], [9.7, 5.884, 16.759], [1.669, 5.193, 12.2], [3.03, 5.136, 11.335], [9.973, 4.476, 5.652], [3.72, 6.504, 10.792], [2.125, 5.493, 13.742], [5.882, 6.712, 7.197], [8.36, 5.759, 12.452], [9.447, 6.759, 9.546], [7.483, 10.09, 9.903], [1.796, 0.036, 7.5], [5.55, 1.588, 6.079], [4.544, 6.226, 7.955], [2.818, 9.739, 11.216], [3.195, 3.532, 8.046], [0.787, 6.394, 11.616], [9.807, 3.434, 11.482], [9.082, 2.48, 12.561], [8.814, 4.723, 11.278], [1.057, 1.199, 8.394], [6.973, 10.341, 8.406], [4.412, 6.795, 5.07], [4.245, 4.676, 7.572], [9.366, 8.758, 5.218], [4.045, 2.17, 8.155], [6.342, 2.806, 13.502], [7.913, 9.271, 5.798], [8.308, 4.665, 5.975], [7.144, 5.593, 5.171], [2.264, 9.379, 8.545], [0.731, 3.901, 12.16], [2.872, 6.86, 5.79], [5.365, 10.351, 8.048], [4.774, 6.258, 9.567], [7.734, 9.245, 7.447], [4.274, 7.201, 12.132], [6.051, 6.814, 5.585], [10.188, 2.853, 10.005], [7.751, 3.126, 5.949], [7.217, 10.245, 11.481], [9.0, 7.238, 12.047], [0.395, 5.717, 15.698], [6.787, 6.071, 12.605], [1.903, 3.441, 7.034], [0.424, 8.712, 10.524], [0.908, 4.65, 6.512], [2.615, 7.405, 10.067], [1.907, 5.961, 15.241], [0.64, 10.018, 6.529], [0.274, 8.526, 6.038], [4.538, 0.976, 7.197], [1.175, 2.253, 9.653], [1.712, 7.989, 5.4], [6.222, 9.101, 11.945], [7.701, 9.66, 17.731], [2.199, 5.737, 22.109], [9.655, 1.958, 19.759], [10.172, 2.242, 21.902], [0.073, 5.93, 18.223], [2.2, 9.238, 22.112], [5.049, 2.052, 19.82], [5.558, 5.993, 19.411], [5.896, 10.13, 16.108], [9.369, 5.737, 19.954], [5.597, 4.929, 17.547], [3.665, 9.236, 23.509], [6.33, 0.493, 22.407], [7.445, 2.244, 22.11], [4.917, 5.742, 21.925], [6.33, 7.491, 22.408], [0.734, 9.491, 17.857], [4.96, 0.49, 23.882], [10.308, 2.623, 15.187], [7.776, 3.993, 23.926], [10.491, 9.052, 19.734], [5.897, 3.99, 20.147], [0.84, 4.362, 20.307], [7.442, 9.243, 22.112], [7.571, 8.702, 14.396], [3.665, 2.236, 23.509], [8.922, 2.242, 23.49], [10.214, 7.492, 23.857], [7.774, 0.494, 23.925], [10.171, 5.741, 21.902], [3.664, 5.736, 23.507], [4.917, 9.242, 21.926], [1.016, 7.311, 20.224], [4.15, 0.221, 15.409], [2.517, 7.486, 23.926], [8.948, 10.487, 19.955], [2.517, 3.987, 23.925], [4.961, 7.488, 23.883], [1.086, 0.487, 22.39], [7.181, 2.93, 16.019], [1.902, 5.542, 19.202], [1.085, 3.986, 22.387], [3.26, 9.471, 16.827], [2.517, 0.486, 23.93], [7.405, 3.848, 18.054], [8.922, 5.74, 23.49], [1.773, 0.768, 18.328], [5.803, 2.319, 18.004], [10.216, 3.988, 23.858], [8.879, 7.838, 19.81], [10.213, 0.491, 23.858], [4.961, 3.99, 23.884], [6.248, 7.635, 20.346], [4.918, 2.243, 21.926], [6.227, 0.466, 20.229], [8.194, 0.743, 14.958], [7.329, 9.27, 19.677], [3.603, 6.686, 18.803], [2.2, 2.235, 22.112], [7.076, 8.263, 16.369], [1.085, 7.488, 22.388], [8.921, 9.241, 23.49], [7.182, 1.091, 16.757], [7.444, 5.742, 22.111], [5.288, 7.612, 15.253], [8.775, 3.8, 19.809], [7.775, 7.491, 23.924], [6.33, 3.992, 22.408], [10.17, 9.241, 21.902], [2.586, 10.013, 14.207], [0.959, 0.357, 20.199], [0.569, 2.257, 18.467], [4.186, 2.005, 16.019], [1.499, 1.017, 16.181], [5.838, 7.648, 13.183], [8.319, 1.904, 18.211], [1.257, 9.417, 15.609], [2.771, 0.841, 12.383], [5.789, 7.665, 17.822], [1.931, 2.03, 13.948], [8.447, 3.1, 14.367], [4.026, 3.755, 16.961], [2.013, 3.464, 16.036], [8.831, 4.559, 16.833], [5.54, 1.838, 12.688], [3.17, 4.011, 18.714], [7.562, 5.747, 18.989], [4.264, 2.305, 11.985], [1.294, 2.352, 15.289], [3.985, 7.538, 16.874], [3.208, 5.61, 16.226], [8.778, 7.195, 16.576], [8.734, 5.008, 13.854], [3.486, 1.178, 19.113], [10.112, 9.516, 14.554], [4.929, 0.632, 13.527], [2.09, 7.576, 15.512]]}, "structure_after_r2SCAN": {"cell_angstrom": [10.5, 10.5, 29.0], "elements": "O Si Si Si O O O Si O O O O O O O Si O O Si Si O O Si O O Si O O Si O Si O Si O Si O O O Si O O O O O Si Si O O O Si O O O O Si O O Si O O O O O Si O Si O Si Si Si O O O O Hf O O O Hf Hf O Hf O Hf Hf O O Hf O O O O Hf O O O O Hf Hf O O O Hf O O Hf O O O O Hf O Hf Hf O O Hf Hf Hf O O O O O O O O O Hf O O Hf Hf Hf Hf O O O O Hf O O O O O O Zr O Zr Zr O O Zr Zr O O P O O O P Zr O O O O O O O", "tags": "0001010110010101001110110111000101111000000100001001010101111010110001011212121111122222121211121222222211212221121212112122121111212212112221111111111111111111111111111", "positions_angstrom": [[7.743, 0.365, 5.404], [9.655, 6.299, 8.022], [7.18, 1.645, 6.279], [10.169, 7.34, 10.926], [1.966, 5.513, 5.606], [2.296, 3.426, 9.418], [10.245, 7.582, 7.237], [1.982, 8.89, 10.07], [1.462, 1.516, 10.998], [6.762, 8.245, 5.209], [7.498, 1.3, 7.857], [8.425, 10.228, 12.37], [8.402, 5.485, 7.372], [6.388, 1.208, 11.482], [0.429, 5.288, 7.944], [8.504, 9.907, 13.948], [3.124, 0.401, 6.63], [3.268, 7.054, 7.368], [9.564, 5.839, 16.51], [1.623, 5.2, 12.199], [2.942, 5.124, 11.276], [9.973, 4.476, 5.652], [3.623, 6.498, 10.747], [2.191, 5.334, 13.742], [5.882, 6.712, 7.197], [8.245, 5.799, 12.33], [9.517, 6.749, 9.558], [7.487, 10.04, 9.879], [1.796, 0.036, 7.5], [5.55, 1.588, 6.079], [4.544, 6.226, 7.955], [2.835, 9.754, 11.135], [3.195, 3.532, 8.046], [0.766, 6.498, 11.791], [9.727, 3.476, 11.391], [8.989, 2.52, 12.457], [8.732, 4.761, 11.177], [1.057, 1.199, 8.394], [6.973, 10.341, 8.406], [4.412, 6.795, 5.07], [4.245, 4.676, 7.572], [9.366, 8.758, 5.218], [4.045, 2.17, 8.155], [6.277, 2.865, 13.324], [7.913, 9.271, 5.798], [8.308, 4.665, 5.975], [7.144, 5.593, 5.171], [2.264, 9.379, 8.545], [0.631, 3.956, 12.098], [2.872, 6.86, 5.79], [5.365, 10.351, 8.048], [4.732, 6.29, 9.57], [7.734, 9.245, 7.447], [4.118, 7.215, 12.101], [6.051, 6.814, 5.585], [10.147, 2.91, 9.921], [7.751, 3.126, 5.949], [7.118, 10.241, 11.419], [8.923, 7.27, 11.995], [0.232, 5.771, 15.408], [6.666, 6.108, 12.42], [1.903, 3.441, 7.034], [0.399, 8.753, 10.553], [0.908, 4.65, 6.512], [2.498, 7.372, 10.024], [1.796, 5.951, 15.156], [0.64, 10.018, 6.529], [0.274, 8.526, 6.038], [4.538, 0.976, 7.197], [1.13, 2.284, 9.616], [1.712, 7.989, 5.4], [6.079, 9.136, 11.881], [7.606, 9.647, 17.507], [2.105, 5.692, 21.868], [9.512, 1.911, 19.52], [10.078, 2.196, 21.661], [-0.049, 5.858, 17.948], [2.106, 9.192, 21.871], [4.888, 2.054, 19.602], [5.462, 5.932, 19.248], [5.735, 10.085, 15.944], [9.298, 5.734, 19.709], [5.486, 4.973, 17.328], [3.571, 9.191, 23.268], [6.236, 0.448, 22.166], [7.351, 2.199, 21.869], [4.823, 5.697, 21.684], [6.236, 7.446, 22.167], [0.599, 9.416, 17.619], [4.866, 0.445, 23.641], [10.256, 2.611, 15.022], [7.682, 3.948, 23.685], [10.354, 9.001, 19.495], [5.86, 3.952, 19.952], [0.812, 4.354, 20.045], [7.348, 9.198, 21.872], [7.442, 8.693, 14.278], [3.571, 2.19, 23.268], [8.828, 2.196, 23.249], [10.12, 7.446, 23.616], [7.68, 0.449, 23.684], [10.077, 5.695, 21.661], [3.57, 5.691, 23.266], [4.823, 9.196, 21.685], [0.87, 7.233, 19.955], [4.017, 0.225, 15.243], [2.423, 7.44, 23.685], [8.82, 10.437, 19.729], [2.423, 3.941, 23.684], [4.867, 7.442, 23.642], [0.991, 0.441, 22.149], [7.027, 2.904, 15.838], [1.844, 5.475, 18.872], [0.991, 3.941, 22.146], [3.115, 9.473, 16.687], [2.423, 0.441, 23.689], [7.303, 3.836, 17.835], [8.828, 5.695, 23.249], [1.655, 0.682, 18.114], [5.647, 2.38, 17.811], [10.122, 3.943, 23.617], [8.744, 7.804, 19.573], [10.119, 0.446, 23.617], [4.867, 3.945, 23.643], [6.164, 7.572, 20.145], [4.824, 2.198, 21.686], [6.089, 0.447, 19.979], [8.086, 0.721, 14.844], [7.17, 9.232, 19.437], [3.526, 6.688, 18.733], [2.106, 2.19, 21.871], [6.949, 8.217, 16.223], [0.991, 7.442, 22.147], [8.827, 9.196, 23.249], [7.007, 1.066, 16.567], [7.35, 5.696, 21.87], [5.17, 7.508, 15.169], [8.722, 3.788, 19.559], [7.681, 7.446, 23.683], [6.236, 3.947, 22.167], [10.076, 9.196, 21.661], [2.491, 10.0, 14.027], [0.87, 0.275, 19.976], [0.418, 2.156, 18.228], [4.163, 2.008, 15.819], [1.419, 0.959, 15.984], [5.715, 7.648, 13.087], [8.135, 1.876, 18.03], [1.16, 9.362, 15.411], [2.73, 0.865, 12.271], [5.663, 7.758, 17.725], [1.938, 2.081, 13.841], [8.365, 3.143, 14.267], [3.962, 3.699, 16.84], [1.933, 3.396, 15.996], [8.724, 4.487, 16.537], [5.468, 1.886, 12.538], [3.238, 3.937, 18.671], [7.472, 5.722, 18.749], [4.198, 2.339, 11.822], [1.233, 2.334, 15.158], [3.867, 7.554, 16.796], [2.846, 5.618, 16.43], [8.622, 7.134, 16.392], [8.57, 5.05, 13.745], [3.383, 1.135, 18.827], [9.993, 9.464, 14.417], [4.851, 0.699, 13.406], [2.074, 7.56, 15.288]]}, "run_times": ["melt and quench of 2 cells with the learned potential PET-MAD, 64 runs (169 atoms): 2,249 to 5,240 s each on 4 vCPUs (AMD EPYC, Intel Xeon).", "r²SCAN relaxation, 126 runs (169 atoms): 118 to 813 s each on 16 vCPUs (AMD EPYC, Intel Xeon).", "HSE06 single point, 3 runs (169 atoms): 500 to 731 s each on 16 vCPUs (AMD EPYC)."]}